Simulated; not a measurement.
{"formula": "CsNaSnBr4", "space_group": "P2_1/m", "property": "Bader charges", "method": {"name": "r²SCAN+rVV10, with Bader's analysis of the density", "program": "our DFT code", "known_error": "In our tests on over 100 crystals, our DFT code's and VASP's mean charges of an element differed by 0.01 e in the median, and by about 0.3 e at most, in perchlorates, where our DFT code's match a calculation with all the electrons."}, "notes": ["Sites are numbered by element in the order of the structure's list, and are given only where an element's atoms differ by 0.05 e or more.", "A Bader charge is not an oxidation state: in a salt it's usually smaller, and in an alloy it also counts how the atoms share the space.", "Our own script averages the atoms' charges, and gives any maximum of the density on a bond between two like atoms of a non-metal or metalloid to those atoms.", "The values leave out spin–orbit coupling.", "The remaining notes are on the crystal's structure and ground state.", "The gap of a halide in r²SCAN+rVV10 is typically 25 to 35% too narrow, by our tests."], "caution": "The crystal's structure or ground state is in some doubt; see the notes after the results.", "values": {"mean_charges_e": {"Cs": 0.85, "Na": 0.87, "Sn": 1.18, "Br": -0.72}, "charges_of_unlike_sites_e": {"Br1": -0.79, "Br2": -0.73, "Br3": -0.68}, "mean_basin_volumes_Å3": {"Cs": 39.0, "Na": 10.2, "Sn": 25.8, "Br": 41.8}}, "structure": {"cell": {"a": 7.448, "b": 7.256, "c": 9.264, "beta": 96.89}, "sites": [["Cs", "2e", 0.1914, 0.25, 0.0553], ["Na", "2e", 0.372, 0.25, 0.664], ["Sn", "2e", 0.8347, 0.25, 0.5903], ["Br", "2e", 0.4439, 0.25, 0.3855], ["Br", "2e", 0.6899, 0.25, 0.8664], ["Br", "4f", 0.0916, -0.0051, 0.7081]], "relaxed_in": "r²SCAN+rVV10", "starting_structure": "a calculated one from the Alexandria database"}, "ground_state": {"method": "r²SCAN+rVV10", "program": "our DFT code", "energy_above_hull_meV_per_atom": 94, "magnetic_order": "none"}, "notes_on_the_results": {"notes": ["The basins leave out 3% of the cell, where the density is under 0.001 electrons per bohr³.", "The remaining notes are on the crystal's structure and ground state.", "The crystal's relaxation moved far from the starting structure."]}, "run_times": {"this_property": ["Our DFT code, r²SCAN+rVV10 single point with Bader charges (14 atoms, 80 k-points): 16 s on 16 vCPUs (Intel Xeon)."]}}